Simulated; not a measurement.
{"material": "amorphous Al₀.₇Si₀.₃O₁.₆₅ on 4H-SiC", "family": "amorphous insulators on GaN and silicon carbide", "design": {"channel": "4H-SiC", "host": "Al", "guest": "Si", "share": 0.3, "nitrogen": 0}, "what": "one cell of amorphous Al₀.₇Si₀.₃O₁.₆₅", "formula": "Al32O76Si14", "method": "Quenched from the melt with the learned potential PET-MAD, which also gave the vibrations, and relaxed with its cell in r²SCAN (our DFT code). The gap with vibrations is from one snapshot, so its difference from the gap at rest is noisy. A gap is at Γ. It passes over one filled level for every 20 anions, and up to as many empty ones that are spread over fewer than ten atoms. Our DFT code is version 0.2.0, and VASP is version 6.6.1, in our patched build r10. PET-MAD gives forces in two ways, as the gradient of its energy and by a quicker direct prediction, which needn't agree with it. This cell was quenched with the gradient, and the glasses in the method's own check against measurements with the direct forces. The optical permittivity is from r²SCAN in VASP.", "check_against_measurements": {"summary": "Barriers for holes were compared with 18 photoemission values from three groups, mostly of simple oxides on GaN. A change of insulator within one group's values was 0.63 eV off, against 1.03 eV for predicting no change, but among the metal oxides alone it was hardly better than predicting no change. Barriers for electrons failed the same check (1.6 eV off, no better than no change), and oxynitrides, the interface's own dipole and the other properties are unchecked.", "properties": {"barrier for holes": {"bar": "missed, with an error in a change of 0.63 eV, where 0.5 was allowed and predicting no change gives 1.03", "least_change_taken_as_resolved": "0.65 eV"}}, "failed": {"barrier for electrons": "an error in a change of 1.63 eV, against a bar of 0.50 and 1.60 for predicting no change"}}, "known_limit": "Against 12 measured cases on GaN and SiC, ten of this method's conduction edges were within about 0.8 eV, as often high as low. MgO's was about 3 eV too low, and that of an oxide of Al and Ti 1.5 eV too high. So a change in the barrier for electrons between insulators was no better than predicting none.", "caveats": ["By our own rule, a cell is partly crystallised if its cations' strongest Bragg peak is over half a perfect crystal's. Glassy ones have 0.15 to 0.4 of it, and some lie between.", "The hybrid's gaps of these glasses can miss those of real films by about 2 eV either way. Silica's is 9.9 eV against a measured 8.9 (Afanas'ev and Stesmans, 2000), and MgO's barriers on GaN are 2.3 eV for holes and 0.1 for electrons, against a measured 1.2 and 2.8 (Supardan and colleagues, 2019)."], "quench_ps": 14.4, "partly_crystallised": false, "density_g_cm3": 2.527, "optical_permittivity_zz": 2.399, "gap_ev": {"r2scan": 4.365, "hse06": 5.464, "dielectric_dependent_pbe0": 7.909, "dielectric_dependent_pbe0_with_vibrations": 7.75}, "cations": {"Al": {"anions_around": 4.188, "median_bond_angstrom": 1.783}, "Si": {"anions_around": 4.0, "median_bond_angstrom": 1.623}}, "largest_force_left_ev_angstrom": 0.032, "structure_from_learned_potential": {"lattice_angstrom": [[11.749, 0.0, 0.0], [0.0, 11.749, 0.0], [0.0, 0.0, 11.749]], "sites_fractional": [["O", 0.372, 0.16, 0.7972], ["O", 0.7953, 0.6269, 0.1147], ["O", 0.8898, 0.4975, 0.9234], ["O", 0.1335, 0.3732, 0.1108], ["Al", 0.7303, 0.7137, 0.8425], ["O", 0.0348, 0.6075, 0.0797], ["O", 0.8433, 0.1268, 0.8614], ["Al", 0.1329, 0.6262, 0.3949], ["Al", 0.6511, 0.9425, 0.2311], ["Si", 0.3549, 0.0811, 0.4528], ["O", 0.8422, 0.1672, 0.4497], ["O", 0.0152, 0.0695, 0.6595], ["O", 0.1624, 0.5379, 0.2726], ["Al", 0.9528, 0.122, 0.9588], ["O", 0.4263, 0.5822, 0.9021], ["Al", 0.141, 0.411, 0.3567], ["O", 0.9209, 0.0013, 0.0417], ["Si", 0.5222, 0.8776, 0.4657], ["O", 0.4346, 0.9798, 0.4895], ["Al", 0.5509, 0.2495, 0.5149], ["O", 0.5352, 0.3804, 0.4169], ["O", 0.6184, 0.8891, 0.5649], ["O", 0.4553, 0.761, 0.4875], ["Al", 0.9839, 0.4828, 0.5762], ["O", 0.3984, 0.5499, 0.5022], ["O", 0.2723, 0.0946, 0.5757], ["Al", 0.7988, 0.7763, 0.1843], ["O", 0.1265, 0.3783, 0.8618], ["O", 0.4263, 0.4401, 0.214], ["O", 0.0762, 0.1208, 0.428], ["Al", 0.9181, 0.0031, 0.1947], ["Al", 0.5172, 0.491, 0.5595], ["O", 0.9993, 0.2408, 0.0307], ["O", 0.6019, 0.0613, 0.1629], ["Al", 0.7736, 0.5568, 0.2461], ["Al", 0.3401, 0.0353, 0.7213], ["O", 0.8116, 0.1937, 0.6709], ["O", 0.2061, 0.5896, 0.8592], ["Al", 0.1425, 0.5221, 0.1247], ["O", 0.5723, 0.4436, 0.0272], ["Si", 0.4864, 0.1999, 0.8576], ["O", 0.4912, 0.6593, 0.1085], ["O", 0.9308, 0.343, 0.5458], ["O", 0.8936, 0.6032, 0.5274], ["Si", 0.42, 0.3988, 0.7248], ["O", 0.2889, 0.4283, 0.7241], ["Si", 0.5553, 0.4164, 0.1573], ["O", 0.6558, 0.541, 0.5203], ["Al", 0.5461, 0.4964, 0.8877], ["O", 0.9631, 0.9326, 0.8184], ["Al", 0.9587, 0.2053, 0.3742], ["Al", 0.9454, 0.8639, 0.9673], ["O", 0.9455, 0.146, 0.2343], ["O", 0.4655, 0.3379, 0.6094], ["O", 0.3882, 0.1405, 0.1688], ["O", 0.0334, 0.3188, 0.3094], ["Al", 0.0537, 0.7979, 0.2165], ["Al", 0.8932, 0.7188, 0.4276], ["O", 0.7448, 0.7205, 0.6902], ["O", 0.1077, 0.8787, 0.9478], ["O", 0.8655, 0.7388, 0.9196], ["O", 0.2783, 0.5731, 0.0732], ["O", 0.8167, 0.457, 0.3453], ["O", 0.5109, 0.5061, 0.7165], ["Al", 0.5782, 0.749, 0.0426], ["Si", 0.2227, 0.8559, 0.0318], ["O", 0.6639, 0.8244, 0.1349], ["O", 0.7006, 0.321, 0.5167], ["O", 0.5966, 0.1257, 0.5691], ["Si", 0.3636, 0.6686, 0.4426], ["O", 0.62, 0.7782, 0.9088], ["O", 0.5634, 0.2792, 0.1871], ["Al", 0.4061, 0.3406, 0.3428], ["Al", 0.0488, 0.2543, 0.1726], ["Al", 0.3883, 0.5901, 0.1834], ["O", 0.4682, 0.9695, 0.7196], ["O", 0.5098, 0.1777, 0.9904], ["O", 0.9365, 0.8058, 0.1195], ["O", 0.8013, 0.93, 0.2473], ["O", 0.025, 0.7206, 0.3449], ["O", 0.0745, 0.5089, 0.6903], ["O", 0.6378, 0.4874, 0.2444], ["Al", 0.7561, 0.8518, 0.6084], ["Al", 0.9062, 0.6149, 0.0112], ["O", 0.3685, 0.659, 0.307], ["Al", 0.1365, 0.2947, 0.9761], ["Si", 0.5192, 0.161, 0.1263], ["O", 0.2652, 0.3406, 0.3682], ["O", 0.7552, 0.9724, 0.6998], ["O", 0.6873, 0.5637, 0.859], ["Si", 0.8214, 0.2582, 0.5492], ["O", 0.4755, 0.3439, 0.8429], ["O", 0.3047, 0.7688, 0.9628], ["O", 0.2717, 0.0325, 0.3579], ["O", 0.2104, 0.9657, 0.7584], ["O", 0.8267, 0.4906, 0.7022], ["O", 0.2551, 0.2093, 0.9994], ["O", 0.1622, 0.1395, 0.1843], ["O", 0.0447, 0.9443, 0.2607], ["Al", 0.6839, 0.4317, 0.4067], ["Al", 0.7384, 0.2143, 0.8006], ["Al", 0.5978, 0.0177, 0.6671], ["Si", 0.3077, 0.6292, 0.9439], ["O", 0.7298, 0.3497, 0.8502], ["O", 0.1823, 0.7976, 0.1473], ["O", 0.7966, 0.6941, 0.3136], ["O", 0.0855, 0.5002, 0.4639], ["O", 0.6028, 0.1532, 0.7955], ["O", 0.8584, 0.8336, 0.5085], ["O", 0.2325, 0.7003, 0.4705], ["Al", 0.1207, 0.0921, 0.5667], ["Al", 0.8829, 0.0498, 0.7295], ["O", 0.2732, 0.9835, 0.0542], ["O", 0.4289, 0.1963, 0.42], ["Al", 0.768, 0.5918, 0.61], ["Si", 0.2725, 0.1174, 0.0961], ["Al", 0.1383, 0.0514, 0.3064], ["Si", 0.7927, 0.4692, 0.8346], ["Si", 0.1695, 0.4784, 0.7809], ["Si", 0.0985, 0.9769, 0.8342], ["O", 0.5758, 0.8917, 0.343], ["O", 0.0831, 0.1005, 0.8893]]}, "structure_after_r2scan": {"lattice_angstrom": [[11.639, -0.208, -0.056], [-0.208, 11.725, 0.128], [-0.056, 0.128, 11.912]], "sites_fractional": [["O", 0.3725, 0.1558, 0.797], ["O", 0.7906, 0.6283, 0.1169], ["O", 0.8898, 0.5016, 0.9309], ["O", 0.1321, 0.3761, 0.1127], ["Al", 0.7292, 0.713, 0.8407], ["O", 0.0311, 0.6133, 0.0894], ["O", 0.847, 0.1264, 0.8582], ["Al", 0.1318, 0.6264, 0.3903], ["Al", 0.6522, 0.9431, 0.2246], ["Si", 0.3551, 0.0774, 0.4535], ["O", 0.8427, 0.1726, 0.4533], ["O", 0.0128, 0.0732, 0.6548], ["O", 0.1585, 0.5367, 0.273], ["Al", 0.9578, 0.1212, 0.9544], ["O", 0.4273, 0.5868, 0.9028], ["Al", 0.1361, 0.4097, 0.3599], ["O", 0.9218, 0.9997, 0.0368], ["Si", 0.5243, 0.8794, 0.4601], ["O", 0.4344, 0.9756, 0.4871], ["Al", 0.548, 0.2524, 0.5203], ["O", 0.5324, 0.3859, 0.4227], ["O", 0.6195, 0.8919, 0.5605], ["O", 0.463, 0.7568, 0.4788], ["Al", 0.9881, 0.4889, 0.5772], ["O", 0.3948, 0.5482, 0.5042], ["O", 0.2729, 0.0879, 0.5731], ["Al", 0.7944, 0.777, 0.1838], ["O", 0.1225, 0.382, 0.865], ["O", 0.4244, 0.4318, 0.2145], ["O", 0.0741, 0.1088, 0.4246], ["Al", 0.9223, 0.9951, 0.1865], ["Al", 0.5161, 0.4938, 0.5611], ["O", 0.0036, 0.2363, 0.0311], ["O", 0.6065, 0.0621, 0.1551], ["Al", 0.7718, 0.5583, 0.2484], ["Al", 0.3413, 0.0317, 0.7214], ["O", 0.8098, 0.1939, 0.6709], ["O", 0.2077, 0.5928, 0.8596], ["Al", 0.139, 0.5249, 0.1271], ["O", 0.5668, 0.4441, 0.0291], ["Si", 0.4876, 0.2002, 0.858], ["O", 0.491, 0.6577, 0.1066], ["O", 0.9291, 0.3517, 0.5566], ["O", 0.8973, 0.6071, 0.5307], ["Si", 0.4191, 0.3995, 0.7256], ["O", 0.2873, 0.4276, 0.7285], ["Si", 0.5547, 0.4134, 0.1579], ["O", 0.6585, 0.5429, 0.5243], ["Al", 0.5423, 0.4973, 0.8913], ["O", 0.9613, 0.9337, 0.8183], ["Al", 0.9566, 0.1907, 0.3689], ["Al", 0.9432, 0.8646, 0.9654], ["O", 0.9452, 0.1372, 0.2312], ["O", 0.4634, 0.3386, 0.6133], ["O", 0.3913, 0.1381, 0.1688], ["O", 0.031, 0.3117, 0.3092], ["Al", 0.0534, 0.7912, 0.2105], ["Al", 0.8922, 0.7198, 0.4262], ["O", 0.7453, 0.7222, 0.6907], ["O", 0.1068, 0.8767, 0.9479], ["O", 0.8633, 0.7384, 0.9207], ["O", 0.2769, 0.5734, 0.073], ["O", 0.8164, 0.4626, 0.3499], ["O", 0.5092, 0.5103, 0.7155], ["Al", 0.5775, 0.7487, 0.0374], ["Si", 0.2239, 0.857, 0.0309], ["O", 0.6605, 0.8255, 0.1312], ["O", 0.7001, 0.3211, 0.5179], ["O", 0.5898, 0.1277, 0.5746], ["Si", 0.3664, 0.6648, 0.4375], ["O", 0.6212, 0.7772, 0.9056], ["O", 0.5712, 0.2775, 0.184], ["Al", 0.4019, 0.3434, 0.3501], ["Al", 0.0493, 0.2511, 0.1729], ["Al", 0.3898, 0.5835, 0.1821], ["O", 0.4672, 0.964, 0.7199], ["O", 0.5076, 0.179, 0.99], ["O", 0.933, 0.8075, 0.1178], ["O", 0.8021, 0.9272, 0.2439], ["O", 0.0232, 0.7189, 0.3422], ["O", 0.0793, 0.5151, 0.6898], ["O", 0.6356, 0.4867, 0.2445], ["Al", 0.7568, 0.8532, 0.606], ["Al", 0.9024, 0.6181, 0.0167], ["O", 0.3743, 0.6473, 0.3052], ["Al", 0.1394, 0.3009, 0.9807], ["Si", 0.5225, 0.1612, 0.1238], ["O", 0.2605, 0.3417, 0.3766], ["O", 0.7547, 0.9711, 0.6977], ["O", 0.6862, 0.5619, 0.8622], ["Si", 0.8225, 0.2617, 0.551], ["O", 0.4759, 0.3452, 0.843], ["O", 0.3067, 0.7727, 0.964], ["O", 0.2724, 0.0295, 0.3576], ["O", 0.2076, 0.9635, 0.7572], ["O", 0.8268, 0.4975, 0.7107], ["O", 0.2581, 0.2173, 0.0029], ["O", 0.1645, 0.139, 0.1843], ["O", 0.0479, 0.9383, 0.2536], ["Al", 0.6842, 0.4355, 0.4133], ["Al", 0.7417, 0.2148, 0.8008], ["Al", 0.5966, 0.0125, 0.6635], ["Si", 0.3095, 0.6326, 0.9455], ["O", 0.7354, 0.3468, 0.8554], ["O", 0.1849, 0.7963, 0.1459], ["O", 0.7936, 0.6956, 0.3131], ["O", 0.086, 0.5006, 0.4634], ["O", 0.6029, 0.1559, 0.7991], ["O", 0.8555, 0.8323, 0.5052], ["O", 0.2366, 0.7029, 0.4593], ["Al", 0.1199, 0.0862, 0.5633], ["Al", 0.8827, 0.0535, 0.7284], ["O", 0.273, 0.9876, 0.0504], ["O", 0.4274, 0.1977, 0.4225], ["Al", 0.7719, 0.5949, 0.6145], ["Si", 0.2738, 0.1201, 0.0956], ["Al", 0.1395, 0.0468, 0.3045], ["Si", 0.7934, 0.471, 0.8404], ["Si", 0.1705, 0.4814, 0.7829], ["Si", 0.0991, 0.9762, 0.8352], ["O", 0.5771, 0.9, 0.3395], ["O", 0.0883, 0.0996, 0.8875]]}, "run_times": ["r²SCAN and HSE06 on the channel's crystal in our DFT code (8 atoms): 8 s on 16 vCPUs (Intel Xeon).", "melt and quench of the insulator on the channel with PET-MAD, 10 runs (294 atoms): 681 to 2,397 s each on 16 vCPUs (AMD EPYC, Intel Xeon).", "r²SCAN relaxation of the stack in our DFT code, 10 runs (390 atoms): 151 to 297 s each on 16 vCPUs (AMD EPYC, Intel Xeon).", "melt, quench and vibrations of the glass with PET-MAD, on its energy's gradient, 6 runs (122 atoms): 3,114 to 6,176 s each on 4 vCPUs (AMD EPYC, Intel Xeon).", "r²SCAN relaxation of the glass in our DFT code, 6 runs (122 atoms): 150 to 490 s each on 16 vCPUs (AMD EPYC, Intel Xeon).", "levels of the glass in our DFT code, once with HSE06 and twice with dielectric-dependent PBE0, 6 runs (122 atoms): 171 to 415 s each on 16 vCPUs (AMD EPYC, Intel Xeon)."]}